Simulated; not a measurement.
{"formula": "Na2SrPbF6", "space_group": "R3", "property": "relaxed structure and formation energy", "method": {"name": "r²SCAN", "program": "dft", "known_error": "On oxides and halides in our tests, it missed measured formation enthalpies by 0.07 eV per atom and volumes by 1% on average. Its competing phases and elements may have used any of our builds. Put on one zero, their energies agreed within 0.13 meV per atom in nine of ten, but about one magnetic run in fifty ended in another state."}, "notes": ["A learned potential took the relaxation's first steps, and DFT finished it. No distortion of lower symmetry was looked for, except any that an order of spins or orbitals brings, so the crystal may be unstable against one.", "The values with spin–orbit coupling rest on a further run, with no atom moved. All the others leave it out. In our tests on four compounds of Pb, formation energies lay 0.12 eV per atom below measured enthalpies on average without the coupling, and 0.03 below with it.", "The hull is built from a list of measured and predicted phases of these elements, in the same method. Most of those were relaxed by a learned potential and then loosely by DFT, which in a few left the potential's cell as it was.", "Without spin–orbit coupling, which lowers free atoms of Tl, Pb, Bi and Po, the cohesive energy is too high.", "A label such as Na1 counts that element's sites, in the structure's order.", "The formation energy is relative to bcc Na, fcc Sr (ferromagnetic in r²SCAN, unlike the real metal; the moments lower that metal by about 8 meV per Sr atom), fcc Pb and F₂ molecules.", "Our list of phases has no other structure of this formula, so none was compared.", "Without spin–orbit coupling, the gap in r²SCAN of a halide of Tl or Pb is typically about 10% too narrow.", "With spin–orbit coupling a gap in r²SCAN is usually too narrow, so it needn't be nearer the real one than the gap without."], "values": {"formation_energy_eV_per_atom": -3.163, "energy_above_hull_meV_per_atom": 58, "cohesive_energy_eV_per_atom": 4.37, "band_gap_eV": 5.26, "gap_is_direct": false, "least_direct_gap_eV": 5.28, "density_g_per_cm3": 4.83, "volume_Å3_per_atom": 15.64, "magnetic_order": "none", "formation_energy_with_spin_orbit_eV_per_atom": -3.126, "band_gap_with_spin_orbit_eV": 4.89, "least_direct_gap_with_spin_orbit_eV": 4.91, "dimensions_of_bonding": 3, "is_polar": true, "nearest_neighbours_Å": {"Na–F": 2.22, "Pb–F": 2.43, "Sr–F": 2.43}, "neighbours": {"Na1": "6 F (3 at 2.27 and 3 at 2.29 Å) [NaF₆ octahedron, angles 81 to 106°]", "Na2": "6 F (3 at 2.22 and 3 at 2.32 Å) [NaF₆ octahedron, angles 79 to 103°]", "Sr": "6 F (3 at 2.43 and 3 at 2.46 Å)", "Pb": "6 F (3 at 2.43 and 3 at 2.48 Å)", "F1": "2 Na at 2.27 and 2.32 Å, 1 Sr at 2.43 Å and 1 Pb at 2.43 Å", "F2": "2 Na at 2.22 and 2.29 Å, 1 Sr at 2.46 Å and 1 Pb at 2.48 Å"}, "shortest_distances_of_other_pairs_Å": {"Na–Sr": 3.28, "Na–Pb": 3.32}, "lowest_mixture_of_other_formulas": [{"formula": "NaF", "space_group": "Fm-3m", "share_of_atoms": 0.4, "formation_energy_eV_per_atom": -2.951, "structure_is_from": "the Materials Project"}, {"formula": "Sr2PbF6", "space_group": "Immm", "share_of_atoms": 0.3, "formation_energy_eV_per_atom": -3.681, "structure_is_from": "Alexandria"}, {"formula": "SrPb2F6", "space_group": "Immm", "share_of_atoms": 0.3, "formation_energy_eV_per_atom": -3.119, "structure_is_from": "OQMD"}], "energy_above_that_mixture_meV_per_atom": 58}, "structure": {"cell": {"a": 6.041, "c": 14.847}, "sites": [["Na", "3a", 0, 0, 0], ["Na", "3a", 0, 0, 0.5004], ["Sr", "3a", 0, 0, 0.2211], ["Pb", "3a", 0, 0, 0.7237], ["F", "9b", 0.0252, 0.7321, 0.6071], ["F", "9b", 0.029, 0.4091, 0.769]], "relaxed_in": "r²SCAN", "before_relaxation": {"source": "a calculated one from the Alexandria database", "space_group": "R3", "cell": {"a": 6.119, "c": 15.603}, "sites": [["Na", "3a", 0, 0, 0], ["Na", "3a", 0, 0, 0.4991], ["Sr", "3a", 0, 0, 0.215], ["Pb", "3a", 0, 0, 0.7165], ["F", "9b", 0.0176, 0.7214, 0.6057], ["F", "9b", 0.0313, 0.3982, 0.7704]]}}, "notes_on_the_results": {"notes": ["Through its 6 F, Na1 shares a face with 1 Sr, edges with 3 Pb, and corners with 6 Na (Na–F–Na 137 to 143°) and 3 Sr. Through its 6 F, Na2 shares a face with 1 Pb, edges with 3 Sr, and corners with 6 Na (Na–F–Na 137 to 143°) and 3 Pb. Through its 6 F, Sr shares a face with 1 Na, edges with 3 Na, and corners with 3 Na and 6 Pb. Through its 6 F, Pb shares a face with 1 Na, edges with 3 Na, and corners with 3 Na and 6 Sr.", "No moments survive from a start with parallel spins.", "The band gap is indirect, from a point near k = (0.29, −0.05, 1.48) to the zone-boundary point k = (0, 0, 1.5). The least direct gap lies at the zone-boundary point k = (0, 0, 1.5). Here k is in the reciprocal axes of the conventional cell."]}, "run_times": {"relaxation_and_ground_state": ["The learned potential PET-MAD, first guess at the structure, which DFT may not use (10 atoms): 16 s on 4 vCPUs (Intel Xeon).", "r²SCAN single point, 3 runs (10 atoms): from 5 s (50 k-points) to 15 s (6×6×6 k-mesh) on 4 vCPUs (Intel Xeon), summing to 32 s.", "r²SCAN relaxation (10 atoms, 4×4×4 k-mesh, 6 steps): 13 s on 4 vCPUs (Intel Xeon).", "r²SCAN single point with band energies, 3 runs (10 atoms, 4×4×4 k-mesh): from 8 s (bands at 7 k-points) to 24 s (bands at 81 k-points) on 4 vCPUs (Intel Xeon), summing to 45 s.", "r²SCAN+SOC single point with band energies, 2 runs (10 atoms, 50 k-points): 9 s (bands at 11 k-points) and 22 s (with a search for the band edges over many further k-points) on 16 vCPUs (Intel Xeon).", "Together these used 15 vCPU-minutes."]}}